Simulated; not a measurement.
{"formula": "Hf3PdCu2Al3", "space_group": "P-62m", "property": "orbital make-up of the electronic states", "method": {"name": "r²SCAN, with Löwdin's projections of the states", "program": "our DFT code", "known_error": "In our tests on 61 crystals, our DFT code and VASP agreed within 0.05 eV on a centre and 1 point on a share nine times in ten, but another choice of orbitals often changes a share by 10 to 60% of itself, and typically moves a centre by 0.1 eV, or by 0.3 for an early metal's d and 0.7 for a metal's p."}, "notes": ["Our DFT code projects the states on free atoms' orbitals, made orthogonal by Löwdin's method, and our own script averages over energy, so counts and shares are approximate.", "A shell's centre is the mean energy of the middle 80% of its filled states, over all its element's atoms, and its marks are the means around their 10% and 90% points. Its count includes its share of the bonds, so a formally empty shell has one too.", "Energies are from the Fermi level, and states are counted down to −12 eV, or −17 for Hf 5d and Al 3p. A shell may have gaps between its marks, so its centre is a mean and needn't be a level. Weight in a distant band can pull a mark far out, and the centre too.", "Densities of states are of both spins, and are converged to about 5%, except beside narrow peaks and in dips. Those at the Fermi level are averaged over about 0.1 eV, so beside a steep edge they take in its tail.", "The rest of the states lies in shells that aren't named, such as most elements' outer s, or in no orbital, as between the atoms. Most metals' empty p shells aren't projected on, so their neighbours' counts and shares take in part of that weight.", "These states are calculated without spin–orbit coupling, which would split Hf 5d."], "structure": {"cell": {"a": 6.51, "c": 4.038}, "sites": [["Hf", "3f", 0.4247, 0, 0], ["Pd", "1a", 0, 0, 0], ["Cu", "2d", "1/3", "2/3", 0.5], ["Al", "3g", 0.7501, 0, 0.5]], "relaxed_in": "r²SCAN", "starting_structure": "a calculated one from the Open Quantum Materials Database"}, "values": {"filled_shells": {"Hf 5d": {"electrons_per_atom": 3.1, "centre_eV": -2.13, "lower_mark_eV": -5.3, "upper_mark_eV": -0.3}, "Pd 4d": {"electrons_per_atom": 9.2, "centre_eV": -4.42, "lower_mark_eV": -5.7, "upper_mark_eV": -2.9}, "Cu 3d": {"electrons_per_atom": 9.6, "centre_eV": -3.65, "lower_mark_eV": -4.3, "upper_mark_eV": -2.8}, "Al 3p": {"electrons_per_atom": 2.5, "centre_eV": -3.07, "lower_mark_eV": -6.6, "upper_mark_eV": -0.6}}, "states_at_the_fermi_level_per_eV_per_atom": 0.36, "mean_states_per_eV_per_atom_in_ranges_from_the_fermi_level": {"−1.5 to 0 eV": 0.69, "−0.3 to 0 eV": 0.49, "0 to 0.3 eV": 0.27, "0 to 1.5 eV": 0.42}, "shares_at_the_fermi_level_percent": {"Hf 5d": 62, "Al 3p": 19, "Cu 3d": 9, "Pd 4d": 3, "the rest": 8}, "states_at_the_fermi_level_per_eV_per_atom_of_its_element": {"Hf 5d": 0.67, "Pd 4d": 0.1, "Cu 3d": 0.14, "Al 3p": 0.21}}, "ground_state": {"method": "r²SCAN", "program": "our DFT code", "energy_above_hull_meV_per_atom": 0, "magnetic_order": "none"}, "notes_on_the_results": {"notes": ["Within 1.5 eV of the Fermi level the density of states, per eV and atom and averaged over about 0.1 eV, is highest (0.87) at −0.55 eV. It stays above half of that from −1.63 to −0.08 eV, which reaches beyond those 1.5 eV. Within 1.5 eV of the Fermi level it is lowest (0.23) at +0.25 eV."]}, "run_times": {"this_property": ["Our DFT code, r²SCAN single point with density of states (9 atoms, 441 k-points, 2,304-point k-mesh for the density of states): 17 s on 16 vCPUs (AMD EPYC)."]}}